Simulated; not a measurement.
{"molecule": "MoO2Cl(OMe)", "what": "The cross section and rate for the ionisation of chloro(methoxo)dioxomolybdenum by electrons, with its polarisability, in the gas", "formula": "CH3ClMoO3", "ligands": {"OMe": "methoxo"}, "about": "Each species is calculated as one molecule in vacuum, in its lowest form found. Molecules are chosen to fill series, and some have never been made.", "series": ["The ions of MoO2ClX, in the gas", "The ions of MoOₙCl(OMe), in the gas"], "method": {"structure": "The lowest form found of the neutral, a singlet, from starts that the learned potential OrbMol-v2 proposed. It was relaxed in ωB97X-D3(BJ), in PySCF.", "cross_section": "The binary-encounter-Bethe (BEB) model of Kim and Rudd (Phys. Rev. A 50, 3954), a formula with no fitted constant, on the binding and kinetic energies of Hartree–Fock orbitals from PySCF 2.15.1. Those are in def2-TZVP. The level with the largest share (55%) of the orbital that ωB97X-D3(BJ)'s ion lacks is moved to ωB97M-V's vertical ionisation energy, as is any that lies above that, and the others keep Hartree–Fock's energies, which are often too deep. The rates depend strongly on those levels, so they're rougher than the peak. It's the total over all the ions that a collision gives, but leaves out excitation followed by autoionisation. Orbitals of like energies are listed together. Atoms beyond Ne have that basis uncontracted, and SBKJC core potentials, after Huo and Kim (Chem. Phys. Lett. 319, 576). Ionisation from those cores is left out.", "on_G₀W₀'s_levels": "The same sum, on ωB97X-D3(BJ)'s orbitals in that basis, with their binding energies from PySCF's G₀W₀ (density-fitted, by analytic continuation), and with no level moved. Each estimates a band of the photoelectron spectrum, without spin–orbit coupling, though beyond about 20 eV a real band often breaks up into satellites. Levels that DFT puts deeper than 40 eV only keep DFT's energies, and are marked so. A level's make-up is Löwdin's, in the free atoms' orbitals.", "dipole_and_polarisability": "ωB97M-V without its VV10 term, in PySCF, with all electrons in x2c-TZVPPall and diffuse functions. The polarisability is the electronic part alone, from the dipole in small static fields."}, "checks_against_measurements": ["On 1 measured peak cross section of a transition metal's compound, BEB on Hartree–Fock's levels is off by 0.30 Å² (2.0%), but that is too few to judge. BEB on G₀W₀'s levels is off by 9.7%.", "The rates, and the cross sections away from the peak, aren't checked.", "On 23 measured first photoelectron bands of transition metals' compounds (mostly closed shells), G₀W₀ is off by a mean of 0.25 eV (2.6%) and at most 0.7 eV, which passes the limit of 5% that was set beforehand. Their deeper levels aren't checked.", "On 16 measured polarisabilities (of hydrides, halides, three metallocenes and OsO4), ωB97M-V is off by a mean of 0.31 Å³ (3.6%), which passes the limit of 6% that was set beforehand, as do its trends. It had no case like this one, so this counts as unchecked."], "doubts": ["Some of these results are doubtful; see the notes after them."], "vertical_ionisation_energy_eV": {"ωB97M-V": 11.46, "PBE0-D3(BJ)": 11.17, "r²SCAN-D4": 10.89, "B2GP-PLYP-D3(BJ)": 11.72, "CCSD(T)": 11.5}, "Hartree–Fock_orbitals_[binding_eV,kinetic_eV,electrons]": [[13.0, 40.7, 2, "moved to the ionisation energy"], [13.1, 34.1, 2], [13.5, 47.6, 2], [13.6, 52.6, 2], [13.7, 58.4, 2], [14.4, 42.1, 2], [15.5, 47.2, 4], [16.0, 43.7, 2], [17.0, 59.1, 2], [17.4, 54.3, 2], [18.3, 38.2, 2], [18.4, 45.8, 2], [19.0, 47.8, 2], [26.1, 44.0, 2], [29.9, 16.0, 2], [34.5, 82.9, 4], [37.4, 72.5, 2], [56.1, 50.2, 6], [87.4, 33.1, 2], [307.9, 436.0, 2], [561.0, 794.6, 6]], "BEB_cross_section_Å²": {"12 eV": 0.0434, "15 eV": 0.652, "20 eV": 2.98, "30 eV": 7.08, "50 eV": 11.0, "70 eV": 12.3, "100 eV": 12.6, "200 eV": 10.7, "500 eV": 6.59, "1000 eV": 4.08}, "its_peak": {"eV": 90, "Å²": 12.6}, "BEB_rate_coefficient_for_Maxwellian_electrons_m³_per_s": {"kT = 2 eV": {"value": 9.7e-17, "with_the_methods'_highest_and_lowest_ionisation_energies": [9.1e-17, 1.1e-16]}, "kT = 3 eV": {"value": 1.2e-15, "with_the_methods'_highest_and_lowest_ionisation_energies": [1.1e-15, 1.3e-15]}, "kT = 5 eV": {"value": 1e-14, "with_the_methods'_highest_and_lowest_ionisation_energies": [1e-14, 1.1e-14]}, "kT = 10 eV": {"value": 6.8e-14, "with_the_methods'_highest_and_lowest_ionisation_energies": [6.7e-14, 7e-14]}}, "on_G₀W₀'s_levels": {"G₀W₀_levels_[binding_eV,kinetic_eV,electrons,make-up]": [[11.7, 52.4, 4, "64% O 2p, 28% Cl 3p"], [12.1, 48.0, 6, "53% O 2p, 36% Cl 3p"], [13.0, 43.7, 2, "48% O 2p, 42% Cl 3p"], [13.8, 51.8, 2, "52% O 2p"], [14.1, 45.0, 2, "33% O 2p, 25% Mo 4d"], [14.4, 45.2, 2, "36% O 2p, 28% Mo 4d"], [14.9, 55.8, 4, "54% O 2p, 32% Mo 4d"], [16.6, 37.3, 2, "39% C 2p, 33% O 2p"], [16.7, 41.4, 2, "38% O 2p, 31% C 2p"], [17.1, 50.0, 2, "46% O 2p, 25% C 2p"], [23.2, 46.2, 2, "37% C 2s, 30% H 1s"], [24.8, 16.2, 2, "91% Cl 3s"], [28.5, 84.4, 4, "82% O 2s"], [31.6, 72.7, 2, "67% O 2s"], [49.3, 49.9, 6, "94% Mo 4p", "DFT's"], [76.2, 33.2, 2, "95% Mo 4s", "DFT's"], [281.8, 435.6, 2, "99% C 1s", "DFT's"], [524.3, 793.8, 6, "100% O 1s", "DFT's"]], "BEB_cross_section_Å²": {"12 eV": 0.0376, "15 eV": 1.28, "20 eV": 4.41, "30 eV": 9.1, "50 eV": 13.4, "70 eV": 14.7, "100 eV": 14.8, "200 eV": 12.4, "500 eV": 7.56, "1000 eV": 4.65}, "its_peak": {"eV": 86, "Å²": 14.9}, "BEB_rate_coefficient_for_Maxwellian_electrons_m³_per_s": {"kT = 2 eV": 1.7e-16, "kT = 3 eV": 1.9e-15, "kT = 5 eV": 1.5e-14, "kT = 10 eV": 8.9e-14}, "agreement": "Its first level, at 11.68 eV, is 2% above ωB97M-V's vertical ionisation energy. Its peak is 18% above that on Hartree–Fock's levels, and its rate at kT = 3 eV is 60% above theirs."}, "in_ωB97M-V": {"dipole_moment_D": 3.51, "mean_polarisability_Å³": 11.2}, "atoms_in_ωB97X-D3(BJ)_Å": "Mo 0.000 0.000 0.000; O 0.688 -1.430 0.511; O -0.840 -0.290 -1.411; Cl -1.417 0.799 1.572; C 1.499 2.189 -1.379; O 1.320 1.234 -0.339; H 0.788 2.014 -2.191; H 2.519 2.100 -1.757; H 1.347 3.188 -0.966", "notes_on_the_results": {"doubts": ["In the reference determinant of B2GP-PLYP-D3(BJ), MoO2Cl(OMe)⁺ at the neutral's structure is a mixture of spins (⟨S²⟩ is 0.95, against 0.75 for a pure doublet), which makes B2GP-PLYP-D3(BJ) less sure."]}, "run_times": ["ωB97X-D3(BJ) relaxations of a neutral species, with its vibrations, and its single points in four functionals and with spin–orbit coupling, and its ions at that structure, its Hartree–Fock orbitals and its dipole in small fields, in PySCF (9 atoms): 947 s on 8 vCPUs (AMD EPYC).", "ωB97X-D3(BJ) single points of a neutral and its cation, with the neutral's Hartree–Fock orbitals and G0W0 levels, in PySCF (9 atoms): 139 s on 4 vCPUs (Intel Xeon)."]}